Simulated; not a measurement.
{"formula": "NiPdTe3", "space_group": "Cmc2_1", "property": "relaxed structure and formation energy", "method": {"name": "r²SCAN", "program": "dft", "known_error": "On compounds other than oxides and halides in our tests, it missed measured formation enthalpies by 0.06 eV per atom and volumes by 1.6% on average. Its competing phases and elements may have used any of our builds. Put on one zero, their energies agreed within 0.13 meV per atom in nine of ten, but about one magnetic run in fifty ended in another state."}, "notes": ["A learned potential took the relaxation's first steps, and DFT finished it. No distortion of lower symmetry was looked for, except any that an order of spins or orbitals brings, so the crystal may be unstable against one.", "The values with spin–orbit coupling rest on a further run, with no atom moved. All the others leave it out.", "The hull is built from a list of measured and predicted phases of these elements, in the same method. Most of those were relaxed by a learned potential and then loosely by DFT, which in a few left the potential's cell as it was.", "In our tests the cohesive energies of 22 transition metals missed by 0.4 eV per atom on average, and a compound carries its elements' errors in proportion.", "The states at the Fermi level are averaged over about 0.1 eV.", "A label such as Te1 counts that element's sites, in the structure's order.", "The formation energy is relative to ferromagnetic fcc Ni, fcc Pd (ferromagnetic in r²SCAN, unlike the real metal; the moments lower that metal by about 10 meV per Pd atom) and trigonal Te.", "Our list of phases has no other structure of this formula, so none was compared.", "This is the lowest state found from ten collinear starts."], "structure": {"cell": {"a": 3.958, "b": 20.656, "c": 5.528}, "sites": [["Ni", "4a", 0, 0.1743, 0], ["Pd", "4a", 0, 0.4843, 0.0062], ["Te", "4a", 0, 0.0589, 0.8009], ["Te", "4a", 0, 0.2866, 0.2195], ["Te", "4a", 0, 0.3696, 0.7663]], "relaxed_in": "r²SCAN", "before_relaxation": {"source": "a calculated one from the Alexandria database", "space_group": "Cmc2_1", "cell": {"a": 3.999, "b": 20.736, "c": 5.531}, "sites": [["Ni", "4a", 0, 0.1747, 0], ["Pd", "4a", 0, 0.4831, 0.0055], ["Te", "4a", 0, 0.0588, 0.8032], ["Te", "4a", 0, 0.2867, 0.2207], ["Te", "4a", 0, 0.3691, 0.7651]]}}, "values": {"formation_energy_eV_per_atom": -0.241, "energy_above_hull_meV_per_atom": 46, "cohesive_energy_eV_per_atom": 3.35, "band_gap_eV": 0.0, "states_at_fermi_level_per_eV_per_atom": 0.52, "unenhanced_sommerfeld_coefficient_mJ_per_K2_per_mol_of_atoms": 1.22, "density_g_per_cm3": 8.05, "volume_Å3_per_atom": 22.6, "magnetic_order": "none", "formation_energy_with_spin_orbit_eV_per_atom": -0.236, "band_gap_with_spin_orbit_eV": 0.0, "states_at_fermi_level_with_spin_orbit_per_eV_per_atom": 0.54, "dimensions_of_bonding": 3, "is_polar": true, "nearest_neighbours_Å": {"Ni–Te": 2.62, "Pd–Te": 2.71}, "neighbours": {"Ni": "6 Te (1 at 2.62, 3 at 2.63 and 2 at 2.64 Å) [NiTe₆ octahedron, angles 83 to 98°]", "Pd": "6 Te (3 at 2.71, 2 at 2.75 and 1 at 3.34 Å) and 2 Pd at 2.84 Å", "Te1": "1 Ni at 2.63 Å and 4 Pd (2 at 2.71 and 2 at 2.75 Å)", "Te2": "3 Ni (1 at 2.62 and 2 at 2.64 Å) and 1 Te at 3.03 Å", "Te3": "2 Ni at 2.63 Å, 2 Pd at 2.71 and 3.34 Å and 1 Te at 3.03 Å"}, "shortest_distances_of_other_pairs_Å": {"Ni–Ni": 3.96}, "lowest_mixture_of_other_formulas": [{"formula": "Ni2PdTe4", "space_group": "Fd-3m", "share_of_atoms": 0.7, "formation_energy_eV_per_atom": -0.268, "structure_is_from": "Alexandria"}, {"formula": "PdTe2", "space_group": "P-3m1", "share_of_atoms": 0.3, "formation_energy_eV_per_atom": -0.334, "structure_is_from": "the Materials Project"}], "energy_above_that_mixture_meV_per_atom": 46}, "notes_on_the_results": {"notes": ["Through its 6 Te, Ni shares edges with 2 Ni and 2 Pd, and corners with 4 Ni (Ni–Te–Ni 123°) and 4 Pd. Through its 6 Te, Pd shares faces with 2 Pd, edges with 2 Ni and 2 Pd, and corners with 4 Ni and 4 Pd (Pd–Te–Pd 126°)."]}, "run_times": {"relaxation_and_ground_state": ["The learned potential PET-OMat, first guess at the structure, which DFT may not use (10 atoms): 8 s on 4 vCPUs (AMD EPYC).", "r²SCAN single point, 8 runs (10 atoms): from 20 s (189 k-points, light settings) to 46 s (400 k-points) on 4 vCPUs (AMD EPYC), summing to 4.3 min.", "r²SCAN single point, 9 runs (spin-polarised): from 22 s (10 atoms, 189 k-points, light settings) to 95 s (20 atoms, 200 k-points) on 16 vCPUs (AMD EPYC), summing to 8.1 min.", "r²SCAN relaxation, 2 runs (10 atoms, 240 k-points, spin-polarised, 7 steps): 33 to 43 s each on 16 vCPUs (AMD EPYC).", "r²SCAN single point with band energies (10 atoms, 200 k-points, bands at 186 k-points): 25 s on 16 vCPUs (AMD EPYC).", "r²SCAN single point with density of states (10 atoms, 100 k-points, 800-point k-mesh for the density of states): 18 s on 16 vCPUs (AMD EPYC).", "r²SCAN+SOC single point with density of states (10 atoms, 100 k-points, 800-point k-mesh for the density of states): 53 s on 16 vCPUs (AMD EPYC).", "Together these used 3.2 vCPU-hours."]}}